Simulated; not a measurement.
{"formula": "Pt3Ag", "space_group": "P4/mmm", "property": "Bader charges", "method": {"name": "r²SCAN, with Bader's analysis of the density", "program": "our DFT code", "known_error": "In our tests on over 100 crystals, our DFT code's and VASP's mean charges of an element differed by 0.01 e in the median, and by about 0.3 e at most, in perchlorates, where our DFT code's match a calculation with all the electrons."}, "notes": ["Sites are numbered by element in the order of the structure's list, and are given only where an element's atoms differ by 0.05 e or more.", "A Bader charge is not an oxidation state: in a salt it's usually smaller, and in an alloy it also counts how the atoms share the space.", "Our own script averages the atoms' charges, and gives any maximum of the density on a bond between two like atoms of a non-metal or metalloid to those atoms.", "Electrons between the atoms, as in an electride, count as an atom's unless the density has a maximum there.", "The values leave out spin–orbit coupling."], "caution": "The crystal's structure or ground state is in some doubt; see the notes after the results.", "structure": {"cell": {"a": 2.773, "c": 8.186}, "sites": [["Pt", "1a", 0, 0, 0], ["Pt", "2h", 0.5, 0.5, 0.2408], ["Ag", "1b", 0, 0, 0.5]], "relaxed_in": "r²SCAN", "starting_structure": "a calculated one from the Alexandria database"}, "values": {"mean_charges_e": {"Pt": -0.08, "Ag": 0.24}, "charges_of_unlike_sites_e": {"Pt1": 0.04, "Pt2": -0.14}, "mean_basin_volumes_Å3": {"Pt": 16.1, "Ag": 14.7}}, "ground_state": {"method": "r²SCAN", "program": "our DFT code", "energy_above_hull_meV_per_atom": 51, "magnetic_order": "antiferromagnetic", "kind_of_order_is_decided_in_this_method": false}, "notes_on_the_results": {"notes": ["The remaining notes are on the crystal's structure and ground state.", "Another structure of this formula, one from Alexandria in space group R-3m, lies 24 meV per atom below the crystal.", "Another structure of this formula, one from the Materials Project in space group Pm-3m, lies 7 meV per atom below the crystal.", "The magnetic order is undecided, since the lowest states are too close to rank with confidence. DFT often gives a metal weak moments that the real one lacks, so this one's may not be real.", "Spin–orbit coupling takes the ground state's density of states at the Fermi level from 1.00 to 1.29 per eV per atom. So large a change may come from a sharp peak, and is then unreliable.", "The moments vanish in a run with spin–orbit coupling, so the magnetic order that is given may exist only without it."]}, "run_times": {"this_property": ["Our DFT code, r²SCAN single point with Bader charges (8 atoms, 1,734 k-points, spin-polarised): 27 s on 16 vCPUs (Intel Xeon)."]}}